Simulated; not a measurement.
{"property": "binding of a point defect to a dislocation", "host": "AlN", "host_structure": "wurtzite", "dislocation": "perfect basal screw dislocation", "burgers_vector": "1/3⟨11-20⟩, 3.11 Å long", "line": "⟨11-20⟩", "form": "shuffle set, in the middle of a six-membered ring (rings as seen along the line)", "defect": "interstitial H", "series": ["Interstitials at the perfect basal screw dislocation (shuffle set) in AlN, by defect", "Interstitial H at the dislocations of AlN, by dislocation"], "definition": "The defect's energy in the perfect crystal less that at its best place found at the core, each over the same cell without it, so that a positive value means attraction. The defect is defined by the atoms added and removed, and may take any shape. The main value has the Fermi level at the middle of each method's own gap, and on each side the charge that HSE06 makes stable there, among those found. The cores' own bands keep their filling.", "cell": "A periodic cell of 576 atoms, 12.4 Å long along the line, has two straight dislocations of opposite sign. Each lies 15 Å from the nearest other, and the cell was strained to cancel its mean stress, except along the line. They were begun undissociated, and the cell is too small for widely split partials. One dislocation takes the defect.", "method": "Plane-wave PAW DFT in our DFT code, at 0 K, with no vibrations or spin–orbit coupling. Every run has a cutoff of 330 eV (the middle of its fade, and below the program's default for many elements) and Gaussian smearing of 0.01 eV. r²SCAN relaxed the structures, at its own lattice. The values in HSE06 and a dielectric-dependent r²SCAN hybrid (23.6% exact exchange, which is 1/ε∞ in r²SCAN) are single points on those. Each supercell's energy follows our DFT code's search for lower electronic states, magnetic ones included. The reference is a perfect supercell of 576 atoms with the same length along the line. Forces are under 0.02 eV/Å, at the k-point (¼, ¼, ¼). Charged cells have Kumagai and Oba's correction, with r²SCAN's static permittivity (a mean of 8.2), and the two cells are aligned by the potential at the atoms farthest from the cores. A charge counts only where our own test finds its carriers bound to the defect, and not spread through the cell or along a core. A carrier that only a hybrid's own relaxation would trap is missed.", "search": "At the core the learned potential PET-MAD made 96 relaxations, from unlike hollows and other places and from random leaps. At each charge of the main search another learned potential relaxed 76 starts. DFT relaxed 26 structures: the lowest of those, and at other charges its own lowest and some with a bond opened. The perfect crystal was searched likewise, with 11 in DFT.", "known_errors": "This kind of calculation missed its small check against measurements. In Si, r²SCAN binds neutral O 44% and neutral B 90% more strongly than measured, and neutral Au 53% more weakly, though measurements average over sites. A weaker check of sites, mostly against images of nitride alloys, passed with 9 of 10: in eight cases in GaN, AlN and diamond (four from one experiment) r²SCAN puts the solute on the observed side of the core, as its size alone would, and in GaN it picks the dislocation that gathers more Al, but not the one that gathers more Mg. Binding energies in other hosts, and the charge levels, are unchecked. In 15 repeats, a cell with 1.8 times the atoms changed r²SCAN's binding by 0.025 eV (3%) on average, and by up to 0.08 eV (20%) for a charged dopant in GaAs. In 5, a longer line changed it by 0.016 eV (1%) on average. In 29 random cases, two searches from different seeds, one twice as wide and neither with exchanges of atoms, gave main values within 0.05 eV in 25. For a vacancy and an interstitial in SiC they differed by 0.6 and 0.7 eV (19 and 66%). In 6 cases the energy at some charge differed by over 0.1 eV, so the other charges and the levels are less sure. On 67 bindings in 14 semiconductors, r²SCAN in VASP differed by 0.024 eV (2%) on average, and at most by 0.18 eV (43%), for Cu in InP. That leaves out five in which VASP ended in another spin state, and those in which it gave no value. In 58 tests of r²SCAN, PBEsol and RPBE on small cells, these settings gave forces within 0.5% of those at 600 eV with the default cores.", "charge": {"at_the_core": 1, "in_the_perfect_crystal": 1}, "binding_energy_eV": {"r²SCAN": 1.2, "HSE06": 1.2, "dielectric-dependent r²SCAN hybrid": 1.25}, "agreement": "All find attraction. They span 0.05 eV, or 4% of their mean size.", "by_charge": {"+3": {"r²SCAN at the core": "not calculated", "r²SCAN in the perfect crystal": "leaves holes in a band"}, "+1": {"r²SCAN at the core": "1 N at 1.02 Å, 0.0 μB", "r²SCAN in the perfect crystal": "1 N at 1.01 Å, 0.0 μB", "binding_eV": {"r²SCAN": 1.2, "HSE06": 1.2}}, "0": {"r²SCAN at the core": "1 N at 1.06 Å, 1.0 μB", "r²SCAN in the perfect crystal": "3 Al + 6 N at 1.94–2.30 Å, 1.0 μB", "binding_eV": {"r²SCAN": 1.44}}, "−1": {"r²SCAN at the core": "2 Al at 1.56–1.69 Å, 0.0 μB", "r²SCAN in the perfect crystal": "3 Al at 1.74–1.75 Å, 0.0 μB", "binding_eV": {"r²SCAN": 0.3, "HSE06": 0.29}}, "−2": {"r²SCAN at the core": "2 Al at 1.59–1.61 Å, 1.0 μB, but not stable while the clean core is neutral, so the core itself may hold these carriers", "r²SCAN in the perfect crystal": "not calculated"}, "−3": {"r²SCAN at the core": "2 Al at 1.58–1.69 Å, 0.0 μB, but not stable while the clean core is neutral, so the core itself may hold these carriers", "r²SCAN in the perfect crystal": "not calculated"}}, "charge_levels": {"about": "Transitions between the charges that count, in eV above the perfect crystal's valence edge, so with no shallow, hydrogen-like ones. HSE06 has only the charges that r²SCAN makes stable in or near its gap, at the core or in the crystal. The core's are given only within the window in which the clean core stays neutral, as judged by the clean array's bands and by opening a bond to trap two carriers, with like trials of one. Here it's narrowed by a deeper trap, which separate runs found by relaxing a guest's charged form without the guest.", "r²SCAN": {"crystal's_gap": 4.91, "in_the_perfect_crystal": {"+1/−1": 2.63}, "window": [0.28, 4.6], "at_the_core": {"+1/−1": 3.07}, "binding_eV_with_the_Fermi_level_at_the_window's_ends": [1.2, 0.3]}, "HSE06": {"crystal's_gap": 5.59, "in_the_perfect_crystal": {"+1/−1": 3.24}, "window": [0.27, 5.17], "at_the_core": {"+1/−1": 3.69}, "binding_eV_with_the_Fermi_level_at_the_window's_ends": [1.2, 0.29]}}, "by_place": {"about": "r²SCAN's binding at each unlike place that it relaxed, with the charge +1 there and in the perfect crystal.", "columns": ["x from the core's middle (Å)", "y", "the clean site's volume (% over the crystal's)", "nearest atoms", "binding (eV)"], "rows": [[-1.7, 0.3, 1.8, "1 N at 1.02 Å", 1.2], [1.1, 0.3, 2.1, "1 N at 1.02 Å", 1.2], [-0.6, -1.3, 2.2, "1 N at 1.01 Å", 1.15], [-1.6, 0.8, 1.8, "1 N at 1.01 Å", 1.11]]}, "structures_in_r²SCAN": {"about": "Of the main states. Atoms are given in Å from the guest, with z along the line, and at the core y normal to (0001). The crystal's nearest neighbours are 1.89 Å apart. An interstitial's clean site is the six nearest atoms of the clean cell. A Löwdin charge depends on its basis, and suits only a comparison of the two places.", "clean_core": {"period_ang": 3.11, "in_6.21_ang_of_line": {"rings_of_3_4_5_or_7_atoms": {}, "atoms_without_their_four_usual_neighbours": {}}, "shortest_and_longest_bonds_ang": {"Al–N": [1.84, 2.08]}, "least_and_greatest_bond_angle_deg": [91, 133]}, "at_the_core": {"ang_from_the_core's_middle": 1.7, "clean_site's_Voronoi_volume_percent_over_the_crystal's": 1.8, "electron's_potential_energy_at_the_clean_site_over_the_far_atoms'_eV": -0.22, "nearest_atoms": "1 N at 1.02 Å", "host_atoms_that_moved_over_0.3_bonds": 1, "Lowdin_charge_e": 0.27, "moment_added_to_the_cell_muB": 0.0, "charge_correction_eV": 0.11, "atoms": ["H 0.00 0.00 0.00", "N -0.07 1.01 0.12", "N 0.93 -1.68 -0.33", "Al -0.01 -1.87 1.25", "Al 0.94 1.51 -1.53", "Al 0.91 1.38 1.68", "Al -1.88 1.46 0.42", "Al -0.07 -1.06 -2.18", "N -1.82 -1.75 0.90", "Al 2.68 -1.10 0.37", "N 2.63 0.78 1.01", "N -0.09 0.78 -2.87", "Al -2.72 -1.09 -0.72", "N -2.75 0.80 -1.07", "N -1.81 -1.70 -2.23"]}, "in_the_perfect_crystal": {"nearest_atoms": "1 N at 1.01 Å", "host_atoms_that_moved_over_0.3_bonds": 1, "Lowdin_charge_e": 0.24, "moment_added_to_the_cell_muB": 0.0, "charge_correction_eV": 0.11, "atoms": ["H 0.00 0.00 0.00", "N 0.00 1.01 0.00", "Al -0.01 -1.96 0.00", "Al 0.92 1.43 1.60", "Al 0.92 1.43 -1.60", "Al -1.86 1.43 0.00", "N 0.91 -1.79 -1.58", "N 0.91 -1.79 1.58", "N -1.83 -1.79 0.00", "N 2.67 0.77 -1.55", "N 2.67 0.77 1.55", "N 0.00 0.77 -3.10", "N 0.00 0.77 3.10", "N -2.69 0.77 1.55", "N -2.69 0.77 -1.55", "Al 2.69 -1.13 -1.55", "Al 2.69 -1.13 1.55", "Al -0.01 -1.13 -3.11", "Al -0.01 -1.13 3.11", "Al -2.70 -1.13 1.56", "Al -2.70 -1.13 -1.56"]}}, "run_times": ["r²SCAN relaxation of the host alone in the dipole's cell, with a search for lower electronic states, in our DFT code (576 atoms): 324 s on 16 vCPUs (AMD EPYC).", "a search of a defect's sites and shapes, with the learned potential PET-MAD, 2 runs (576 atoms): 394 to 560 s each on 16 vCPUs (Intel Xeon).", "r²SCAN relaxation of the defect in the dipole's cell, with a search for lower electronic states, in our DFT code, 26 runs (577 atoms): 289 to 1,157 s each on 16 vCPUs (AMD EPYC).", "relaxations with a learned potential, and not DFT, 11 runs (577 atoms): 17 to 38 s each on one shared H100.", "r²SCAN relaxation of the host after the guest has left, in the dipole's cell, with a search for lower electronic states, in our DFT code, 3 runs (576 atoms): 354 to 396 s each on 16 vCPUs (AMD EPYC).", "HSE06 single point of the defect in the dipole's cell, with a search for lower electronic states, in our DFT code, 4 runs (577 atoms): 29 to 32 s each on one H200.", "HSE06 single point of the host alone in the dipole's cell, with a search for lower electronic states, in our DFT code (576 atoms): 27 s on one H200.", "r²SCAN relaxation of carriers that the clean core traps, in the dipole's cell, with a search for lower electronic states, in our DFT code, 4 runs (576 atoms): 396 to 1,771 s each on 16 vCPUs (AMD EPYC, Intel Xeon).", "HSE06 single point of carriers that the clean core traps, in the dipole's cell, with a search for lower electronic states, in our DFT code (576 atoms): 1,418 s on 32 vCPUs (AMD EPYC).", "dielectric-dependent r²SCAN hybrid single point of the defect in the dipole's cell, with a search for lower electronic states, in our DFT code (577 atoms): 39 s on one H200.", "dielectric-dependent r²SCAN hybrid single point of the host alone in the dipole's cell, with a search for lower electronic states, in our DFT code (576 atoms): 50 s on one H200.", "r²SCAN relaxation of the host alone in the perfect supercell, with a search for lower electronic states, in our DFT code (576 atoms): 280 s on 16 vCPUs (AMD EPYC).", "r²SCAN relaxation of the defect in the perfect supercell, with a search for lower electronic states, in our DFT code, 11 runs (577 atoms): 307 to 1,149 s each on 16 vCPUs (AMD EPYC).", "HSE06 single point of the defect in the perfect supercell, with a search for lower electronic states, in our DFT code (577 atoms): 32 s on one H200.", "HSE06 single point of the host alone in the perfect supercell, with a search for lower electronic states, in our DFT code (576 atoms): 33 s on one H100.", "HSE06 single point of the defect in the perfect supercell, with a search for lower electronic states, in our DFT code (577 atoms): 32 s on one H100.", "dielectric-dependent r²SCAN hybrid single point of the defect in the perfect supercell, with a search for lower electronic states, in our DFT code (577 atoms): 42 s on one H100.", "dielectric-dependent r²SCAN hybrid single point of the host alone in the perfect supercell, with a search for lower electronic states, in our DFT code (576 atoms): 37 s on one H200."]}